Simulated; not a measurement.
{"material": "amorphous Fe₅₀B₂₆Co₂₄", "nominal_atomic_percent": {"B": 26.0, "Co": 24.0, "Fe": 50.0}, "how_its_cells_were_made": "The learned potential PET-OMat-S 1.0 cooled 4 melts of about 100 atoms (starting temperature 2400 to 2600 K) at 66 to 72 K/ps, with its pressure corrected to DFT's, to 45% of their starting temperature, and then to 300 K in a few ps. VASP, in r²SCAN at one k-point, with collinear spin from a ferromagnetic start, then relaxed each glass's atoms and volume at 0 K. So fast a quench leaves more disorder than a real glass has, and the composition may really crystallise or unmix.", "cell": "Number 3 of 4. One cell's values scatter about the glass's.", "atoms_in_the_cell": {"B": 26, "Co": 24, "Fe": 50}, "structure": {"method": "A learned potential's quench, relaxed in r²SCAN by VASP.", "cubic_cell_side_angstrom": 9.963, "positions_angstrom": {"B": [[9.21, 1.28, 3.6], [6.19, 2.51, 7.82], [6.38, 4.35, 4.22], [0.31, 3.15, 7.45], [2.27, 2.82, 1.86], [4.74, 8.27, 4.7], [8.76, 0.54, 6.84], [1.67, 5.98, 3.93], [3.08, 3.92, 9.1], [4.02, 5.36, 9.74], [3.13, 8.56, 0.96], [6.12, 8.27, 7.85], [2.82, 1.3, 7.79], [8.55, 4.07, 2.91], [0.19, 6.05, 4.79], [2.19, 9.81, 7.2], [5.65, 0.42, 0.32], [8.88, 8.53, 0.19], [2.79, 3.06, 5.17], [5.35, 5.47, 7.03], [7.09, 0.73, 1.33], [4.72, 9.24, 1.31], [0.78, 0.61, 9.93], [9.19, 5.12, 9.1], [4.12, 2.86, 2.6], [6.76, 6.79, 0.98]], "Co": [[8.99, 4.67, 7.07], [6.86, 8.76, 0.46], [1.93, 2.38, 9.78], [0.41, 3.81, 1.43], [2.21, 6.88, 2.17], [9.36, 2.97, 9.49], [8.21, 2.27, 7.65], [7.95, 7.64, 4.01], [2.81, 8.87, 5.28], [4.89, 3.99, 8.29], [4.62, 8.76, 9.27], [2.51, 7.98, 7.61], [8.56, 7.31, 1.71], [4.8, 4.96, 2.93], [5.14, 1.13, 2.16], [2.27, 1.21, 5.78], [0.44, 8.72, 8.93], [6.48, 3.95, 6.22], [7.06, 5.75, 2.78], [3.62, 6.71, 4.08], [0.36, 6.31, 0.41], [8.69, 9.76, 4.94], [8.68, 0.59, 9.84], [5.46, 6.52, 8.86]], "Fe": [[7.0, 0.74, 3.56], [2.63, 4.27, 3.4], [6.54, 8.74, 5.74], [4.21, 3.33, 0.74], [9.92, 5.67, 2.78], [4.64, 6.99, 1.35], [8.46, 2.24, 1.88], [4.52, 2.2, 6.58], [0.41, 6.63, 7.87], [6.02, 8.45, 2.91], [6.77, 1.25, 6.06], [4.4, 1.64, 9.03], [2.45, 3.16, 7.28], [0.55, 7.9, 3.77], [5.05, 2.76, 4.37], [0.65, 1.37, 1.82], [2.37, 4.89, 0.93], [3.98, 4.75, 5.61], [2.85, 1.64, 3.59], [6.45, 0.39, 8.3], [1.9, 6.75, 5.8], [4.55, 7.33, 6.61], [0.98, 8.8, 1.33], [9.83, 1.97, 5.72], [1.1, 4.42, 5.78], [0.58, 1.15, 7.95], [3.39, 8.97, 3.02], [3.1, 5.64, 7.73], [4.4, 9.74, 7.0], [9.11, 7.27, 5.96], [2.55, 9.8, 9.22], [8.29, 8.8, 7.83], [0.55, 2.98, 3.67], [7.21, 4.43, 8.56], [8.33, 5.12, 4.81], [7.12, 6.51, 6.95], [5.93, 6.33, 4.86], [4.78, 0.39, 4.64], [1.0, 0.21, 3.89], [6.68, 2.42, 9.95], [6.42, 3.26, 2.36], [2.92, 0.77, 1.35], [7.88, 2.78, 4.44], [1.12, 4.52, 8.79], [2.54, 7.06, 9.66], [8.04, 6.79, 9.23], [5.9, 4.94, 0.59], [8.22, 4.76, 0.94], [0.51, 9.17, 6.32], [8.76, 9.55, 2.31]]}}, "density": {"method": "The volume that VASP's r²SCAN gave after the learned potential's quench.", "known_error": "Against 31 measured amorphous metals it was 3% high on average, and its root-mean-square error in a change was 9%.", "g_per_cm3": 7.53}}